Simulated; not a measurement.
{"series": "Ions by the loss of Br from MMe2Br2, in the gas", "what_changes": "the central atom, M", "about": "These values are gathered from the members' own records, and the series may have further members that aren't given here. A pair of members is compared in the methods that have both. The methods disagree on it if two put it in opposite orders, each by more than any stated margin, and it's otherwise too close to tell if one is within that margin. Signs are counted likewise. A percentage is null where the mean size is within the margin. Agreement between methods doesn't show that they're right.", "quantities": [{"quantity": "the threshold at 0 K of dissociative attachment, with the electron on what is lost, in eV", "methods_and_checks": ["A threshold is the least energy that an electron has to bring for the parts at rest, with no barrier or resonance calculated, and a negative one means that the step gives out energy. Single points in PySCF, in a triple-zeta basis with diffuse functions (quadruple zeta for CCSD(T)), on ωB97X-D3(BJ) structures, with a shared spin–orbit shift and, unless the value is vertical, zero-point energy. A member may never have been made. Each ion has the lowest form that any start reached. Other isomers weren't searched for, and may lie lower. Thresholds of attachment aren't checked against measurements."], "members": [{"member": "e⁻ + SiMe2Br2 → SiMe2Br + Br⁻", "ωB97M-V": 0.93, "PBE0-D3(BJ)": 0.81, "r²SCAN-D4": 0.74, "B2GP-PLYP-D3(BJ)": 0.87, "CCSD(T)": 0.87}, {"member": "e⁻ + GeMe2Br2 → GeMe2Br + Br⁻", "ωB97M-V": 0.33, "PBE0-D3(BJ)": 0.35, "r²SCAN-D4": 0.27, "B2GP-PLYP-D3(BJ)": 0.41, "CCSD(T)": 0.38}, {"member": "e⁻ + SnMe2Br2 → SnMe2Br + Br⁻", "ωB97M-V": 0.18, "PBE0-D3(BJ)": 0.2, "r²SCAN-D4": 0.12, "B2GP-PLYP-D3(BJ)": 0.24, "CCSD(T)": 0.22}], "agreement": {"margin": 0.05, "all methods": {"on_each_member's_sign": {"agree": 3, "disagree": 0}, "on_each_pair's_order": {"agree": 3, "disagree": 0}}, "PBE0-D3(BJ) against ωB97M-V": {"on_each_member's_sign": {"agree": 3, "disagree": 0}, "on_each_pair's_order": {"agree": 3, "disagree": 0}, "mean_difference": -0.0267, "mean_absolute_difference_as_percent_of_the_mean_size": 11.1, "mean_absolute_difference_in_changes_between_members_as_percent_of_their_mean_size": 18.7}, "r²SCAN-D4 against ωB97M-V": {"on_each_member's_sign": {"agree": 3, "disagree": 0}, "on_each_pair's_order": {"agree": 3, "disagree": 0}, "mean_difference": -0.103, "mean_absolute_difference_as_percent_of_the_mean_size": 21.5, "mean_absolute_difference_in_changes_between_members_as_percent_of_their_mean_size": 17.3}, "B2GP-PLYP-D3(BJ) against ωB97M-V": {"on_each_member's_sign": {"agree": 3, "disagree": 0}, "on_each_pair's_order": {"agree": 3, "disagree": 0}, "mean_difference": 0.0267, "mean_absolute_difference_as_percent_of_the_mean_size": 13.9, "mean_absolute_difference_in_changes_between_members_as_percent_of_their_mean_size": 18.7}, "CCSD(T) against ωB97M-V": {"on_each_member's_sign": {"agree": 3, "disagree": 0}, "on_each_pair's_order": {"agree": 3, "disagree": 0}, "mean_difference": 0.01, "mean_absolute_difference_as_percent_of_the_mean_size": 10.4, "mean_absolute_difference_in_changes_between_members_as_percent_of_their_mean_size": 14.7}}}, {"quantity": "the threshold at 0 K of dissociative ionisation, in eV", "methods_and_checks": ["A threshold is the least energy that an electron has to bring for the parts at rest, with no barrier or resonance calculated, and a negative one means that the step gives out energy. Single points in PySCF, in a triple-zeta basis with diffuse functions (quadruple zeta for CCSD(T)), on ωB97X-D3(BJ) structures, with a shared spin–orbit shift and, unless the value is vertical, zero-point energy. A member may never have been made. Each ion has the lowest form that any start reached. Other isomers weren't searched for, and may lie lower. The check that follows covers only the members that are marked as within it. On 16 measured thresholds of dissociative ionisation (of halomethanes, three hydrides and three carbonyls), ωB97M-V is off by a mean of 0.25 eV (2.1%), which passes the limit of 3% that was set beforehand, as do its trends."], "members": [{"member": "e⁻ + SiMe2Br2 → SiMe2Br⁺ + Br + 2 e⁻", "ωB97M-V": 10.72, "PBE0-D3(BJ)": 10.8, "r²SCAN-D4": 10.84, "B2GP-PLYP-D3(BJ)": 10.75, "CCSD(T)": 10.84}, {"member": "e⁻ + GeMe2Br2 → GeMe2Br⁺ + Br + 2 e⁻", "ωB97M-V": 10.4, "PBE0-D3(BJ)": 10.47, "r²SCAN-D4": 10.54, "B2GP-PLYP-D3(BJ)": 10.47, "CCSD(T)": 10.52}, {"member": "e⁻ + SnMe2Br2 → SnMe2Br⁺ + Br + 2 e⁻", "ωB97M-V": 10.32, "PBE0-D3(BJ)": 10.35, "r²SCAN-D4": 10.42, "B2GP-PLYP-D3(BJ)": 10.35, "CCSD(T)": 10.4}], "agreement": {"margin": 0.05, "all methods": {"on_each_member's_sign": {"agree": 3, "disagree": 0}, "on_each_pair's_order": {"agree": 3, "disagree": 0}}, "PBE0-D3(BJ) against ωB97M-V": {"on_each_member's_sign": {"agree": 3, "disagree": 0}, "on_each_pair's_order": {"agree": 3, "disagree": 0}, "mean_difference": 0.06, "mean_absolute_difference_as_percent_of_the_mean_size": 0.6, "mean_absolute_difference_in_changes_between_members_as_percent_of_their_mean_size": 12.5}, "r²SCAN-D4 against ωB97M-V": {"on_each_member's_sign": {"agree": 3, "disagree": 0}, "on_each_pair's_order": {"agree": 3, "disagree": 0}, "mean_difference": 0.12, "mean_absolute_difference_as_percent_of_the_mean_size": 1.1, "mean_absolute_difference_in_changes_between_members_as_percent_of_their_mean_size": 10.0}, "B2GP-PLYP-D3(BJ) against ωB97M-V": {"on_each_member's_sign": {"agree": 3, "disagree": 0}, "on_each_pair's_order": {"agree": 3, "disagree": 0}, "mean_difference": 0.0433, "mean_absolute_difference_as_percent_of_the_mean_size": 0.4, "mean_absolute_difference_in_changes_between_members_as_percent_of_their_mean_size": 10.0}, "CCSD(T) against ωB97M-V": {"on_each_member's_sign": {"agree": 3, "disagree": 0}, "on_each_pair's_order": {"agree": 3, "disagree": 0}, "mean_difference": 0.107, "mean_absolute_difference_as_percent_of_the_mean_size": 1.0, "mean_absolute_difference_in_changes_between_members_as_percent_of_their_mean_size": 10.0}}}, {"quantity": "the threshold at 0 K of dissociative attachment, with the electron on what remains, in eV", "methods_and_checks": ["A threshold is the least energy that an electron has to bring for the parts at rest, with no barrier or resonance calculated, and a negative one means that the step gives out energy. Single points in PySCF, in a triple-zeta basis with diffuse functions (quadruple zeta for CCSD(T)), on ωB97X-D3(BJ) structures, with a shared spin–orbit shift and, unless the value is vertical, zero-point energy. A member may never have been made. Each ion has the lowest form that any start reached. Other isomers weren't searched for, and may lie lower. Thresholds of attachment aren't checked against measurements."], "members": [{"member": "e⁻ + SiMe2Br2 → SiMe2Br⁻ + Br", "ωB97M-V": 2.43, "PBE0-D3(BJ)": 2.57, "r²SCAN-D4": 2.62, "B2GP-PLYP-D3(BJ)": 2.53, "CCSD(T)": 2.42}, {"member": "e⁻ + GeMe2Br2 → GeMe2Br⁻ + Br", "ωB97M-V": 1.42, "PBE0-D3(BJ)": 1.62, "r²SCAN-D4": 1.6, "B2GP-PLYP-D3(BJ)": 1.58, "CCSD(T)": 1.47}, {"member": "e⁻ + SnMe2Br2 → SnMe2Br⁻ + Br", "ωB97M-V": 1.03, "PBE0-D3(BJ)": 1.19, "r²SCAN-D4": 1.17, "B2GP-PLYP-D3(BJ)": 1.1, "CCSD(T)": 1.04}], "agreement": {"margin": 0.05, "all methods": {"on_each_member's_sign": {"agree": 3, "disagree": 0}, "on_each_pair's_order": {"agree": 3, "disagree": 0}}, "PBE0-D3(BJ) against ωB97M-V": {"on_each_member's_sign": {"agree": 3, "disagree": 0}, "on_each_pair's_order": {"agree": 3, "disagree": 0}, "mean_difference": 0.167, "mean_absolute_difference_as_percent_of_the_mean_size": 10.2, "mean_absolute_difference_in_changes_between_members_as_percent_of_their_mean_size": 4.3}, "r²SCAN-D4 against ωB97M-V": {"on_each_member's_sign": {"agree": 3, "disagree": 0}, "on_each_pair's_order": {"agree": 3, "disagree": 0}, "mean_difference": 0.17, "mean_absolute_difference_as_percent_of_the_mean_size": 10.5, "mean_absolute_difference_in_changes_between_members_as_percent_of_their_mean_size": 3.6}, "B2GP-PLYP-D3(BJ) against ωB97M-V": {"on_each_member's_sign": {"agree": 3, "disagree": 0}, "on_each_pair's_order": {"agree": 3, "disagree": 0}, "mean_difference": 0.11, "mean_absolute_difference_as_percent_of_the_mean_size": 6.8, "mean_absolute_difference_in_changes_between_members_as_percent_of_their_mean_size": 6.4}, "CCSD(T) against ωB97M-V": {"on_each_member's_sign": {"agree": 3, "disagree": 0}, "on_each_pair's_order": {"agree": 3, "disagree": 0}, "mean_difference": 0.0167, "mean_absolute_difference_as_percent_of_the_mean_size": 1.4, "mean_absolute_difference_in_changes_between_members_as_percent_of_their_mean_size": 4.3}}}]}